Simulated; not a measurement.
{"formula": "Ta2RuPd", "space_group": "P4/mmm", "property": "electric field gradients and quadrupole couplings", "method": {"name": "r²SCAN", "program": "our DFT code", "known_error": "In our tests on 74 crystals, 83 quadrupole couplings of various elements lay typically 10% from the measured ones, and within 25% four times in five, though small ones can be far off."}, "notes": ["The gradients are for atoms at rest. Vzz is the tensor's principal value of largest size. A coupling is the size of eQVzz/h, for the isotope's tabulated quadrupole moment Q (Stone, IAEA, INDC(NDS)-0833, 2021).", "Spin–orbit coupling is left out, which can move the gradients at and beside Ta. In our tests it moved some heavy elements' by next to nothing, and Bi's in Bi₂Se₃ by over half.", "The gradient at Pd is what is left of large parts that cancel. In our repeats of gradients over 0.3 × 10²¹ V/m² that passed our other checks, our DFT code's and VASP's sizes differed by over a quarter at 3 of 36 sites of Pd and 12 of 55 of Pt."], "caution": "Some of these results are doubtful; see the notes after them.", "values": {"sites": {"Ta": {"Vzz_1e21_V_per_m2": 3.89, "asymmetry": 0.0, "isotope": "181Ta", "quadrupole_coupling_size_MHz": 298, "highest_NQR_line_MHz": 63.8}, "Ru": {"Vzz_1e21_V_per_m2": 5.14, "asymmetry": 0.0, "isotope": "101Ru", "quadrupole_coupling_size_MHz": 57.1, "highest_NQR_line_MHz": 17.1}, "Pd": {"Vzz_1e21_V_per_m2": -2.2, "asymmetry": 0.0, "Vzz_axis": "along c", "isotope": "105Pd", "quadrupole_coupling_size_MHz": 35.1, "highest_NQR_line_MHz": 10.5}}}, "structure": {"cell": {"a": 2.903, "c": 7.597}, "sites": [["Ta", "2g", 0, 0, 0.2342], ["Ru", "1c", 0.5, 0.5, 0], ["Pd", "1d", 0.5, 0.5, 0.5]], "relaxed_in": "r²SCAN", "starting_structure": "a calculated one from the Alexandria database"}, "ground_state": {"method": "r²SCAN", "program": "our DFT code", "energy_above_hull_meV_per_atom": 130, "magnetic_order": "none"}, "notes_on_the_results": {"notes": ["By Löwdin's projections, Pd's d orbitals hold 9.21 electrons, and dxy + dx²−y² − (dxz + dyz)/2 − dz² is +0.01, with z along the axis of Vzz. These counts move charge from anions to cations, so they compare only between sites with like neighbours, and to about 0.03 electron. A positive imbalance makes Vzz more positive, but uneven p orbitals, which aren't counted, often outweigh it.", "At Ta and Ru, a coarser mesh of k-points may change the gradient by up to a quarter, or by 0.04 × 10²¹ V/m² where it is small."]}, "run_times": {"this_property": ["Our DFT code, r²SCAN single point with electric field gradients (4 atoms, 15,680 k-points): 23 s on 16 vCPUs (Intel Xeon).", "Our DFT code, r²SCAN single point with electric field gradients (4 atoms, 6,174 k-points): 45 s on 4 vCPUs (Intel Xeon).", "Our DFT code, r²SCAN single point (4 atoms, 3,072 k-points): 38 s on 4 vCPUs (Intel Xeon).", "Together these used 12 vCPU-minutes."]}}